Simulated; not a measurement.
{"formula": "Cr2TiS4", "space_group": "Cm", "property": "refractive index and optical absorption", "method": {"name": "r²SCAN by independent particles, moved to HSE06's gap, without excitons, local fields, phonons or spin–orbit coupling", "program": "dft", "known_error": "Our tests don't cover a spectrum that fails its checks."}, "notes": ["HSE06 can open a false gap in a magnetic chalcogenide, pnictide or intermetallic compound of V, Cr, Fe, Co or Ni that is really a metal, or make a real gap far too wide: in one of our tests three times the measured one.", "The remaining notes are on the crystal's structure and ground state.", "r²SCAN can choose the wrong magnetic order, or give one to a crystal that really has none."], "caution": "Some of these results are doubtful; see the notes after them.", "structure": {"cell": {"a": 12.851, "b": 3.465, "c": 5.984, "beta": 116.51}, "sites": [["Cr", "2a", 0, 0, 0], ["Cr", "2a", 0.26, 0, 0.2762], ["Ti", "2a", 0.5201, 0, 0.5558], ["S", "2a", 0.1367, 0, 0.8288], ["S", "2a", 0.3824, 0, 0.7342], ["S", "2a", 0.6244, 0, 0.2954], ["S", "2a", 0.892, 0, 0.2481]], "relaxed_in": "r²SCAN", "starting_structure": "a calculated one from the Materials Project"}, "values": {"refractive_index_at_589_nm": null, "onset_of_direct_absorption_at_1_per_μm_eV": null}, "ground_state": {"method": "r²SCAN", "program": "dft", "energy_above_hull_meV_per_atom": 21, "magnetic_order": "antiferromagnetic"}, "notes_on_the_results": {"notes": ["The unshifted direct gap is under 0.15 eV. The dipoles grow as one over that gap, and a shift doesn't shrink them, so the absorption near the edge can be far too high. So none of the figures in these notes is given as a value.", "Optical spectrum by independent particles, in the DFT code with r²SCAN, without excitons, local fields, phonons or spin–orbit coupling. Every transition is moved up by 0.52 eV, which makes the least direct gap 0.65 eV, as in HSE06. The band gap in HSE06 is 0.55 eV, and without phonons nothing is absorbed between the two.", "The transition across r²SCAN's least direct gap is weak: its Kane energy 2|p|²/m is 0.07 eV, as a mean over polarisations. The first one at that point whose mean Kane energy is 1 eV or more lies 1.95 eV higher.", "Averaged over polarisations, absorption reaches 1 per μm (10⁴ cm⁻¹) at 0.67 eV, which is 0.13 eV above the band gap of 0.55 eV, and 10 per μm at 0.83 eV. At 589 nm (2.10 eV) it is 28 per μm.", "Some polarisation reaches 1 per μm at 0.65 eV, and at 0.79 eV all of them do, a spread of 0.14 eV. The first polarisation lies along b and the last nearly perpendicular to the ab plane, 90° apart.", "Up to 8 eV, the mean ε₂, smoothed by 0.1 eV, has peaks of 56 at 1.1 eV, 8.4 at 2.7 eV and 8.8 at 4.7 eV.", "With the ions held, the mean permittivity is 26.60 in the static limit, for a long-wave index of 5.16 and a birefringence of 0.677. At 589 nm the mean refractive index is 2.89 (2.25 along b, 2.47 along c and 3.72 perpendicular to the bc plane), with a birefringence of 1.467. That photon's energy lies above the direct gap, so the index there is the real part of a complex one, and can change fast with the wavelength. The mean index rises by 1.0592 from 656 to 486 nm, for an Abbe number of 1.8, which doesn't count, since the crystal absorbs at or near those wavelengths.", "Sunlight (AM1.5G) offers 64.9 mA/cm² above the band gap of 0.55 eV, of which a film 500 nm thick on a mirror, with no reflection at its front, absorbs 60.0 by direct transitions. With only the radiative loss of a perfect absorber with that gap, the film's efficiency would be 15.7%.", "The shift exceeds the gap that it corrects, so the strength of the absorption near the edge is uncertain. In a magnet one shift for all transitions is crude, and those within an ion's own shell, which colour many such crystals, are missing.", "The remaining notes are on the crystal's structure and ground state.", "Another structure of this formula, one from the Materials Project in space group C2/m, lies 10 meV per atom below the crystal.", "Calculated moments can open a gap as narrow as this crystal's in one that is really a metal, as r²SCAN's do in TaSe₂, though a real gap may also be wider."]}, "run_times": {"this_property": ["HSE06 single point with band energies, 5 runs (14 atoms, 30 k-points, spin-polarised): from 36 s (bands at 9 k-points) to 70 s (bands at 12 k-points) on 16 vCPUs (AMD EPYC), summing to 4.5 min.", "PBEsol+U single point, 5 runs (14 atoms, 18 k-points, spin-polarised): 12 to 17 s each on 4 vCPUs (AMD EPYC), summing to 74 s.", "PBEsol+U search for the lowest filling of the orbitals (14 atoms, 18 k-points, spin-polarised, light settings): 5.8 min on 4 vCPUs (AMD EPYC).", "PBEsol+U single point (14 atoms, 18 k-points, spin-polarised): 22 s on 4 vCPUs (AMD EPYC).", "r²SCAN single point with independent-particle optics (14 atoms, 392 k-points, 196-point k-mesh for the optics, 143 bands, k·p interpolation between the k-points, spin-polarised): 93 s on 16 vCPUs (AMD EPYC).", "r²SCAN single point with independent-particle optics (14 atoms, 392 k-points, 1 k-point for the optics, 47 empty bands, spin-polarised): 2.3 min on 16 vCPUs (AMD EPYC).", "Together these used 2.7 vCPU-hours."]}}